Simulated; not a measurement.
{"material": "amorphous Ge₂₁Sb₁₈Te₆₁", "family": "selector and phase-change alloys", "design": {"base": "Te", "second": "Ge", "second_percent": 21, "third": "Sb", "third_percent": 18, "fourth": null, "fourth_percent": 0}, "nominal_atomic_percent": {"Ge": 21.0, "Sb": 18.0, "Te": 61.0}, "method": "One cell of this glass, which learned potentials quenched from the melt and DFT then relaxed. One cell's values scatter about the glass's. The melts were cooled under a load, which was chosen to bring six trial glasses near their measured densities. So fast a quench leaves more disorder than a real glass has, and the composition may really crystallise or unmix. The cells were relaxed in r²SCAN+rVV10 at one k-point, without spin, first by VASP and then more tightly by our DFT code, which moved this cell's atoms by up to 0.48 Å. The density, the neighbours, the spectrum and HSE06's levels are our DFT code's, of the cells as it left them. The moduli, the formation energy and any dielectric constant are VASP's, of the cells as VASP had left them. A cell counts as relaxed if no force is over 0.15 eV/Å. A learned potential proposes how the ions follow a strain or a field, and directions in which it slides are pinned. That can leave one cell's modulus a fifth too high. The moduli are Voigt's averages, an upper bound. Neighbours are counted within 0.4 Å of the sum of their covalent radii but not across four-membered rings, and their means are over the atoms. The mean bond length averages each kind of bond's median. The formation energy is from the elements' crystals and molecules, whose runs had their own cutoff and k-meshes, with no correction. The electrons' responses are plain r²SCAN's. The spectrum is our DFT code's, of independent electrons on a 2×2×2 mesh, with the empty bands raised by HSE06's shift. Tauc's line is fitted where α is 100,000 to 400,000 per cm. The index is at 1550 nm, from that spectrum alone. The index leaves out the defects' absorption, below the Tauc gap or under 0.25 eV in r²SCAN. A nearly gapless cell's index can be a fifth from the others'. In plain r²SCAN this cell's gap is 0.59 eV at Γ, but 0.47 eV on the spectrum's mesh, so a gap at Γ overstates its band gap.", "check_against_measurements": {"summary": "Against measurements on chalcogenide films and glasses, this method's mean error, and its root-mean-square error in a change, were: density 3% low and 4% (32 cases, and 1 with no value); Young's modulus 14% low and 20% (32 cases); index 7% high and 11% (18 cases); dielectric constant κ 4% high and 24% (8 cases, and 2 with no value); Tauc gap 22% low and 29% (27 cases). Over amorphous materials of all sorts, they were 1% high and 2% for 50 bond lengths, and 1% high and 13% for 53 coordination numbers. Between like materials the Tauc gap did no better than predicting no change. There were too few cases to judge dielectric constant κ. No formation energy or thermal conductivity was compared. The check didn't have our DFT code's relaxation, spectra and levels, so the errors with those are untested.", "properties": {"density": {"bar": "met", "least_change_taken_as_resolved": "10%"}, "Young's modulus": {"bar": "missed, with an error in a change of 20%, against a bar of 13% and 44% for predicting no change", "least_change_taken_as_resolved": "22%"}, "refractive index": {"bar": "missed, with an error in a change of 11%, against a bar of 3.5% and 22% for predicting no change", "least_change_taken_as_resolved": "13%"}, "mean bond length": {"bar": "missed, with an error in a change of 2.7% among films, against a bar of 2% and 22% for predicting no change", "least_change_taken_as_resolved": "4%"}, "mean coordination number": {"bar": "missed, with an error in a change of 13% (15% among films), against a bar of 10% and 69% for predicting no change", "least_change_taken_as_resolved": "17%"}}, "failed": {"Tauc gap, between like materials": "an error in a change of 29%, against a bar of 9% and 24% for predicting no change"}}, "atoms_in_the_cell": {"Ge": 21, "Sb": 18, "Te": 61}, "density_g_per_cm3": 5.752, "youngs_modulus_gpa": null, "mean_coordination": 2.68, "mean_bond_length_angstrom": 2.789, "formation_energy_ev_per_atom": 0.026, "refractive_index": 4.938, "tauc_gap_ev": 0.617, "bulk_modulus_gpa": null, "shear_modulus_gpa": null, "hse06_gap_between_levels_at_gamma_ev": 0.842, "failures": ["It gave no response to a field. As VASP had left it, its ε∞ was very uneven or far too large, as a level in the gap can make it, and is left out."], "structure_from_the_learned_potential": {"cubic_cell_side_angstrom": 14.816, "positions_angstrom": {"Ge": [[9.076, 2.687, 0.389], [12.738, 5.989, 2.438], [6.817, 6.061, 8.968], [0.044, 9.601, 10.789], [13.567, 1.881, 13.503], [8.021, 4.419, 12.282], [12.315, 1.602, 2.392], [4.563, 7.837, 5.704], [9.538, 5.388, 6.164], [14.474, 5.917, 13.933], [7.168, 0.007, 9.649], [6.022, 14.569, 0.523], [14.129, 13.649, 11.549], [3.582, 8.371, 9.358], [6.662, 1.025, 11.996], [10.483, 3.432, 9.82], [12.652, 13.394, 0.139], [9.383, 13.428, 3.335], [14.066, 6.04, 5.77], [1.422, 12.814, 4.31], [1.706, 11.131, 8.128]], "Sb": [[10.106, 8.856, 9.256], [7.339, 8.039, 2.71], [9.354, 9.439, 4.387], [11.887, 5.822, 13.022], [4.542, 13.396, 7.095], [12.952, 9.713, 14.659], [9.26, 1.254, 6.316], [12.005, 2.218, 6.03], [5.57, 12.062, 12.496], [2.428, 14.565, 13.702], [14.622, 5.68, 9.703], [10.2, 12.212, 7.391], [9.444, 9.04, 13.037], [3.147, 8.867, 2.261], [14.126, 13.743, 6.959], [5.793, 4.232, 2.061], [1.763, 5.074, 2.274], [5.599, 7.533, 12.948]], "Te": [[3.277, 9.15, 13.422], [11.901, 14.713, 12.404], [11.881, 4.884, 7.286], [2.002, 3.885, 9.45], [9.966, 5.228, 3.569], [12.921, 11.314, 2.264], [1.034, 11.626, 2.023], [9.697, 11.113, 2.039], [7.894, 11.428, 5.844], [12.433, 8.092, 11.177], [9.294, 11.489, 10.634], [5.045, 2.026, 14.582], [7.763, 13.744, 13.504], [9.709, 0.251, 8.915], [5.485, 9.997, 3.45], [3.496, 2.661, 3.079], [6.741, 12.152, 9.564], [1.08, 6.938, 11.955], [7.907, 3.624, 7.154], [4.169, 6.488, 0.898], [9.425, 5.874, 10.655], [12.87, 3.741, 11.263], [8.456, 2.773, 3.175], [2.991, 10.627, 11.086], [6.293, 5.987, 4.416], [9.35, 2.204, 12.159], [11.88, 9.834, 7.337], [5.644, 1.14, 7.811], [10.89, 7.901, 0.549], [0.115, 7.449, 1.19], [3.628, 3.741, 5.726], [11.023, 11.402, 13.341], [11.661, 3.479, 0.473], [8.444, 7.628, 6.952], [4.154, 10.112, 7.365], [2.164, 7.506, 4.537], [4.125, 14.329, 11.437], [1.186, 2.768, 6.996], [0.716, 1.03, 11.49], [5.869, 3.93, 10.86], [0.532, 12.331, 13.446], [6.95, 14.692, 2.947], [11.613, 13.602, 5.336], [14.23, 4.087, 3.8], [3.654, 5.245, 11.987], [3.951, 13.36, 4.297], [0.951, 3.762, 14.598], [12.533, 7.784, 4.434], [6.33, 8.451, 10.334], [14.398, 0.475, 1.02], [2.072, 13.903, 8.31], [10.464, 14.74, 1.195], [13.343, 1.416, 8.383], [8.08, 5.342, 14.69], [4.263, 12.622, 0.395], [0.327, 10.99, 5.814], [0.2, 0.277, 4.564], [4.214, 6.097, 7.763], [13.51, 11.971, 9.641], [0.68, 8.364, 8.456], [7.091, 9.746, 14.362]]}}, "structure_relaxed_by_dft": {"cubic_cell_side_angstrom": 14.918, "positions_angstrom": {"Ge": [[9.253, 2.766, 0.337], [12.887, 6.043, 2.559], [7.187, 6.076, 8.98], [14.367, 10.163, 10.814], [13.887, 1.963, 13.61], [7.979, 4.561, 12.334], [13.038, 1.334, 2.822], [4.718, 7.938, 5.672], [9.677, 5.342, 6.112], [14.669, 5.855, 14.055], [7.249, 14.869, 9.776], [5.928, 14.845, 0.514], [14.101, 13.79, 11.664], [4.114, 7.693, 9.934], [6.569, 1.015, 12.031], [10.469, 3.486, 9.845], [12.733, 13.591, 0.159], [9.424, 13.598, 3.394], [14.243, 5.999, 5.922], [1.471, 12.853, 4.215], [1.628, 10.784, 7.621]], "Sb": [[10.158, 9.272, 9.387], [7.284, 8.092, 2.641], [9.335, 9.396, 4.34], [11.997, 5.568, 13.441], [4.441, 13.284, 7.452], [13.12, 9.85, 14.84], [9.242, 1.192, 6.462], [11.988, 2.059, 6.015], [5.66, 12.128, 12.698], [2.38, 14.611, 13.562], [14.665, 5.589, 9.814], [9.88, 12.397, 7.297], [9.591, 9.119, 13.193], [3.097, 9.081, 2.163], [14.091, 13.686, 7.016], [5.948, 4.335, 2.071], [1.848, 5.165, 2.329], [5.653, 7.824, 13.469]], "Te": [[3.275, 9.42, 13.48], [12.008, 0.086, 12.728], [12.006, 4.76, 7.238], [1.916, 3.808, 9.582], [10.085, 5.184, 3.516], [13.004, 11.391, 2.33], [1.11, 11.766, 1.885], [9.913, 11.236, 2.151], [7.77, 11.311, 5.71], [12.285, 8.376, 11.029], [9.434, 11.776, 10.856], [4.749, 2.126, 14.74], [7.741, 13.989, 13.648], [9.798, 0.367, 9.091], [5.489, 10.155, 3.304], [3.646, 2.787, 3.161], [6.89, 12.148, 9.689], [0.797, 7.145, 12.008], [7.977, 3.616, 7.128], [4.319, 6.619, 0.925], [9.443, 5.96, 10.663], [12.934, 3.773, 11.272], [8.54, 2.787, 3.125], [3.28, 10.117, 10.741], [6.406, 6.005, 4.402], [9.286, 2.331, 12.157], [11.741, 10.28, 7.29], [5.672, 1.03, 7.969], [11.059, 7.997, 0.533], [0.129, 7.428, 1.206], [3.738, 3.599, 5.901], [11.145, 11.48, 13.537], [11.919, 3.467, 0.449], [8.669, 7.571, 6.965], [4.124, 10.167, 7.497], [2.284, 7.663, 4.48], [4.213, 14.266, 11.41], [1.224, 2.671, 7.14], [0.713, 0.937, 11.317], [5.795, 4.106, 10.949], [0.715, 12.246, 13.157], [6.939, 14.829, 2.893], [11.616, 13.708, 5.384], [14.466, 4.109, 3.839], [3.636, 5.756, 11.841], [3.967, 13.487, 4.641], [1.236, 3.795, 14.692], [12.784, 7.79, 4.582], [6.606, 8.366, 10.38], [14.759, 0.424, 0.914], [1.814, 13.206, 8.713], [10.798, 0.091, 1.489], [13.426, 1.274, 8.338], [8.248, 5.405, 14.794], [4.237, 12.817, 0.325], [0.209, 10.953, 5.46], [0.212, 0.223, 4.643], [3.905, 6.243, 7.691], [13.088, 12.351, 9.72], [0.118, 8.881, 8.541], [7.279, 9.954, 14.628]]}}, "structure_as_vasp_had_left_it": {"cubic_cell_side_angstrom": 14.919, "positions_angstrom": {"Ge": [[9.274, 2.73, 0.334], [12.93, 6.041, 2.559], [7.04, 6.05, 9.016], [14.395, 10.142, 10.859], [13.873, 1.969, 13.615], [7.945, 4.549, 12.324], [13.047, 1.37, 2.877], [4.791, 7.847, 5.578], [9.688, 5.365, 6.115], [14.659, 5.862, 14.059], [7.252, 14.894, 9.827], [5.891, 14.768, 0.559], [14.067, 13.804, 11.664], [3.846, 7.993, 9.671], [6.573, 1.061, 12.084], [10.442, 3.542, 9.841], [12.752, 13.592, 0.175], [9.431, 13.607, 3.408], [14.23, 5.996, 5.954], [1.493, 12.828, 4.225], [1.722, 10.79, 7.672]], "Sb": [[10.157, 9.227, 9.369], [7.406, 8.164, 2.582], [9.392, 9.411, 4.392], [11.969, 5.597, 13.457], [4.478, 13.252, 7.426], [13.109, 9.838, 14.859], [9.187, 1.191, 6.467], [11.953, 2.013, 6.001], [5.598, 12.177, 12.572], [2.334, 14.631, 13.615], [14.608, 5.598, 9.818], [9.95, 12.398, 7.357], [9.594, 9.107, 13.16], [3.19, 9.071, 2.146], [14.131, 13.664, 7.025], [6.026, 4.373, 1.989], [1.895, 5.202, 2.307], [5.64, 7.722, 13.23]], "Te": [[3.231, 9.257, 13.539], [11.973, 0.084, 12.742], [12.002, 4.746, 7.244], [1.914, 3.863, 9.604], [10.132, 5.173, 3.516], [12.993, 11.383, 2.349], [1.097, 11.691, 1.92], [9.876, 11.258, 2.144], [7.811, 11.326, 5.779], [12.308, 8.337, 11.018], [9.48, 11.778, 10.856], [4.666, 2.088, 14.895], [7.725, 14.018, 13.694], [9.801, 0.383, 9.098], [5.563, 10.16, 3.327], [3.733, 2.829, 3.104], [6.894, 12.157, 9.745], [0.805, 7.143, 11.999], [7.967, 3.645, 7.113], [4.323, 6.59, 0.879], [9.373, 6.008, 10.679], [12.901, 3.779, 11.277], [8.563, 2.796, 3.13], [3.304, 10.398, 11.004], [6.524, 6.05, 4.303], [9.304, 2.348, 12.158], [11.779, 10.24, 7.289], [5.692, 0.991, 7.959], [11.036, 7.989, 0.552], [0.162, 7.446, 1.203], [3.705, 3.438, 6.007], [11.14, 11.472, 13.539], [11.922, 3.479, 0.465], [8.642, 7.594, 6.945], [4.201, 10.101, 7.472], [2.331, 7.636, 4.448], [4.187, 14.421, 11.424], [1.074, 2.64, 7.218], [0.674, 0.948, 11.296], [5.762, 4.112, 10.911], [0.615, 12.291, 13.249], [6.941, 14.807, 2.93], [11.649, 13.706, 5.397], [14.495, 4.126, 3.864], [3.539, 5.784, 11.737], [3.999, 13.463, 4.602], [1.189, 3.786, 14.698], [12.782, 7.79, 4.584], [6.445, 8.417, 10.34], [14.759, 0.437, 0.936], [1.874, 13.24, 8.723], [10.822, 0.119, 1.523], [13.406, 1.26, 8.359], [8.274, 5.402, 14.788], [4.133, 12.814, 0.347], [0.261, 10.931, 5.524], [0.249, 0.212, 4.652], [4.089, 5.964, 7.45], [13.11, 12.32, 9.718], [0.257, 8.853, 8.604], [7.196, 9.928, 14.434]]}}, "notes_on_the_results": {"why_null": "Values of youngs_modulus_gpa, bulk_modulus_gpa and shear_modulus_gpa that aren't known to be sound are left out."}, "run_times": ["melt and quench on a learned NEP in LAMMPS, and an anneal on PET-MAD-S 1.6, 6 runs (100 atoms): 879 to 1,280 s each on 4 vCPUs (AMD EPYC).", "r²SCAN+rVV10 relaxation in our DFT code, 6 runs (100 atoms): 87 to 142 s each on 8 vCPUs (AMD EPYC).", "r²SCAN optical spectrum and HSE06 levels in our DFT code, 6 runs (100 atoms): 139 to 290 s each on 16 vCPUs (AMD EPYC, Intel Xeon)."]}